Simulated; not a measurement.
{"material": "amorphous Al₀.₉Ga₀.₁O₁.₅ on 4H-SiC", "family": "amorphous insulators on GaN and silicon carbide", "design": {"channel": "4H-SiC", "host": "Al", "guest": "Ga", "share": 0.1, "nitrogen": 0}, "what": "one cell of amorphous Al₀.₉Ga₀.₁O₁.₅", "formula": "Al45Ga5O75", "method": "Quenched from the melt with the learned potential PET-MAD, which also gave the vibrations, and relaxed with its cell in r²SCAN (our DFT code). The gap with vibrations is from one snapshot, so its difference from the gap at rest is noisy. A gap is at Γ. It passes over one filled level for every 20 anions, and up to as many empty ones that are spread over fewer than ten atoms. Our DFT code is version 0.2.0, and VASP is version 6.6.1, in our patched build r10. PET-MAD gives forces in two ways, as the gradient of its energy and by a quicker direct prediction, which needn't agree with it. This cell was quenched with the gradient, and the glasses in the method's own check against measurements with the direct forces. The optical permittivity is from r²SCAN in VASP.", "check_against_measurements": {"summary": "Barriers for holes were compared with 18 photoemission values from three groups, mostly of simple oxides on GaN. A change of insulator within one group's values was 0.63 eV off, against 1.03 eV for predicting no change, but among the metal oxides alone it was hardly better than predicting no change. Barriers for electrons failed the same check (1.6 eV off, no better than no change), and oxynitrides, the interface's own dipole and the other properties are unchecked.", "properties": {"barrier for holes": {"bar": "missed, with an error in a change of 0.63 eV, where 0.5 was allowed and predicting no change gives 1.03", "least_change_taken_as_resolved": "0.65 eV"}}, "failed": {"barrier for electrons": "an error in a change of 1.63 eV, against a bar of 0.50 and 1.60 for predicting no change"}}, "known_limit": "Against 12 measured cases on GaN and SiC, ten of this method's conduction edges were within about 0.8 eV, as often high as low. MgO's was about 3 eV too low, and that of an oxide of Al and Ti 1.5 eV too high. So a change in the barrier for electrons between insulators was no better than predicting none.", "caveats": ["By our own rule, a cell is partly crystallised if its cations' strongest Bragg peak is over half a perfect crystal's. Glassy ones have 0.15 to 0.4 of it, and some lie between.", "The hybrid's gaps of these glasses can miss those of real films by about 2 eV either way. Silica's is 9.9 eV against a measured 8.9 (Afanas'ev and Stesmans, 2000), and MgO's barriers on GaN are 2.3 eV for holes and 0.1 for electrons, against a measured 1.2 and 2.8 (Supardan and colleagues, 2019)."], "quench_ps": 13.8, "partly_crystallised": false, "density_g_cm3": 3.155, "optical_permittivity_zz": 2.733, "gap_ev": {"r2scan": 4.187, "hse06": 5.3, "dielectric_dependent_pbe0": 7.23, "dielectric_dependent_pbe0_with_vibrations": 6.869}, "cations": {"Al": {"anions_around": 4.422, "median_bond_angstrom": 1.795}, "Ga": {"anions_around": 4.4, "median_bond_angstrom": 1.859}}, "largest_force_left_ev_angstrom": 0.022, "structure_from_learned_potential": {"lattice_angstrom": [[11.409, 0.0, 0.0], [0.0, 11.409, 0.0], [0.0, 0.0, 11.409]], "sites_fractional": [["O", 0.5563, 0.6239, 0.0735], ["O", 0.5609, 0.3058, 0.5075], ["Ga", 0.3239, 0.5288, 0.0288], ["O", 0.8241, 0.6643, 0.1488], ["Al", 0.6734, 0.4025, 0.4584], ["O", 0.9019, 0.0666, 0.7189], ["O", 0.1301, 0.1857, 0.587], ["Al", 0.5774, 0.9818, 0.6206], ["Al", 0.7006, 0.9429, 0.9867], ["O", 0.3331, 0.8734, 0.3896], ["O", 0.9253, 0.0995, 0.4707], ["O", 0.4258, 0.7088, 0.5276], ["Al", 0.1448, 0.103, 0.2185], ["Al", 0.8533, 0.5974, 0.4451], ["O", 0.766, 0.2195, 0.8787], ["Al", 0.4064, 0.3195, 0.5113], ["O", 0.5396, 0.7449, 0.3019], ["Ga", 0.4069, 0.7606, 0.6882], ["O", 0.8475, 0.8717, 0.3396], ["Al", 0.976, 0.7975, 0.5776], ["O", 0.8399, 0.8694, 0.5717], ["O", 0.1169, 0.7734, 0.9715], ["O", 0.7541, 0.2818, 0.3765], ["Al", 0.2143, 0.8467, 0.4791], ["O", 0.7189, 0.6129, 0.9279], ["O", 0.8736, 0.4016, 0.1748], ["Al", 0.5933, 0.6035, 0.3756], ["O", 0.1815, 0.3816, 0.752], ["O", 0.5947, 0.8837, 0.4907], ["O", 0.6792, 0.9291, 0.7224], ["O", 0.6667, 0.3929, 0.973], ["Al", 0.4634, 0.6618, 0.1916], ["Al", 0.8446, 0.9139, 0.7342], ["O", 0.5843, 0.5293, 0.5181], ["O", 0.9604, 0.5742, 0.3347], ["O", 0.9657, 0.3001, 0.6482], ["Al", 0.2907, 0.9619, 0.7355], ["Al", 0.114, 0.3411, 0.6177], ["O", 0.5212, 0.089, 0.289], ["O", 0.1587, 0.0572, 0.3768], ["Al", 0.6847, 0.7111, 0.0437], ["O", 0.0658, 0.5893, 0.1194], ["Al", 0.6541, 0.7917, 0.7875], ["Ga", 0.2474, 0.2832, 0.1191], ["O", 0.394, 0.3241, 0.6899], ["O", 0.2643, 0.7935, 0.7531], ["Al", 0.0086, 0.9915, 0.3883], ["O", 0.2035, 0.566, 0.3233], ["Al", 0.5842, 0.5164, 0.9345], ["O", 0.7127, 0.8508, 0.1176], ["Al", 0.3164, 0.5965, 0.5399], ["O", 0.2325, 0.9639, 0.5886], ["Al", 0.8414, 0.6172, 0.8295], ["Al", 0.6428, 0.2331, 0.9875], ["O", 0.0085, 0.3948, 0.9822], ["O", 0.5178, 0.2293, 0.9005], ["O", 0.6896, 0.0883, 0.5192], ["O", 0.0467, 0.1707, 0.8678], ["O", 0.7991, 0.7508, 0.7654], ["O", 0.7286, 0.6854, 0.4246], ["O", 0.5334, 0.125, 0.6759], ["Al", 0.8403, 0.8132, 0.1969], ["Al", 0.0886, 0.5808, 0.4427], ["O", 0.1038, 0.4521, 0.5205], ["O", 0.1942, 0.6891, 0.5144], ["O", 0.457, 0.5536, 0.3005], ["Al", 0.4006, 0.1711, 0.3217], ["Al", 0.0905, 0.8789, 0.0867], ["O", 0.0595, 0.8691, 0.4673], ["O", 0.2101, 0.533, 0.9187], ["O", 0.9857, 0.6309, 0.8595], ["Al", 0.4694, 0.8209, 0.4199], ["Ga", 0.1073, 0.3244, 0.8843], ["O", 0.0054, 0.8401, 0.7211], ["Al", 0.335, 0.4603, 0.3163], ["Al", 0.7841, 0.132, 0.4052], ["Al", 0.8881, 0.0492, 0.152], ["O", 0.6209, 0.8222, 0.9324], ["O", 0.6525, 0.2626, 0.1512], ["O", 0.3732, 0.5626, 0.6853], ["O", 0.3352, 0.458, 0.4821], ["Ga", 0.7184, 0.3653, 0.8172], ["O", 0.131, 0.8064, 0.2154], ["O", 0.9005, 0.1632, 0.0518], ["Al", 0.1204, 0.8193, 0.8217], ["Al", 0.2269, 0.0952, 0.5084], ["O", 0.6459, 0.0735, 0.044], ["Al", 0.1797, 0.6643, 0.2046], ["Al", 0.3297, 0.4441, 0.783], ["O", 0.551, 0.6978, 0.7273], ["O", 0.7325, 0.3036, 0.6571], ["O", 0.9993, 0.0561, 0.2508], ["Al", 0.0853, 0.6114, 0.9655], ["O", 0.2351, 0.2483, 0.9639], ["O", 0.6776, 0.48, 0.3168], ["O", 0.933, 0.9025, 0.1082], ["O", 0.4265, 0.4843, 0.9144], ["O", 0.2942, 0.1563, 0.2093], ["O", 0.3565, 0.1685, 0.4792], ["O", 0.5978, 0.4749, 0.7747], ["O", 0.9656, 0.652, 0.5346], ["Al", 0.5382, 0.5559, 0.6625], ["Al", 0.4378, 0.1953, 0.7792], ["Al", 0.9674, 0.2993, 0.0938], ["O", 0.4021, 0.3224, 0.3391], ["Al", 0.6317, 0.1138, 0.1939], ["O", 0.7706, 0.0773, 0.2565], ["O", 0.306, 0.4261, 0.1541], ["O", 0.1657, 0.9639, 0.8394], ["O", 0.8344, 0.4759, 0.7653], ["O", 0.321, 0.6618, 0.1275], ["O", 0.1507, 0.0253, 0.0693], ["O", 0.4413, 0.9185, 0.683], ["Al", 0.7354, 0.3583, 0.2375], ["Al", 0.8897, 0.1215, 0.8768], ["O", 0.8108, 0.466, 0.51], ["O", 0.3165, 0.102, 0.8039], ["Al", 0.1839, 0.0962, 0.9171], ["Al", 0.9752, 0.1473, 0.6133], ["Al", 0.9277, 0.5522, 0.1851], ["Al", 0.6333, 0.2064, 0.5976], ["Al", 0.7447, 0.8392, 0.4548], ["Al", 0.8532, 0.3983, 0.6372], ["O", 0.0944, 0.2536, 0.1743], ["O", 0.8268, 0.974, 0.8997]]}, "structure_after_r2scan": {"lattice_angstrom": [[11.319, -0.067, 0.31], [-0.067, 11.441, -0.095], [0.31, -0.095, 11.237]], "sites_fractional": [["O", 0.561, 0.6164, 0.0814], ["O", 0.5569, 0.3049, 0.515], ["Ga", 0.3316, 0.531, 0.0303], ["O", 0.8282, 0.6649, 0.1508], ["Al", 0.6735, 0.4032, 0.4684], ["O", 0.9001, 0.0648, 0.7174], ["O", 0.1278, 0.1867, 0.5757], ["Al", 0.5789, 0.9873, 0.6273], ["Al", 0.6976, 0.9391, 0.9912], ["O", 0.3351, 0.8622, 0.381], ["O", 0.924, 0.0978, 0.467], ["O", 0.4261, 0.7107, 0.5266], ["Al", 0.1477, 0.1077, 0.2163], ["Al", 0.8477, 0.6075, 0.4448], ["O", 0.7656, 0.2176, 0.8698], ["Al", 0.4017, 0.3189, 0.5197], ["O", 0.5471, 0.7421, 0.301], ["Ga", 0.4075, 0.7612, 0.6894], ["O", 0.8579, 0.8758, 0.3386], ["Al", 0.9719, 0.802, 0.577], ["O", 0.8376, 0.8743, 0.5709], ["O", 0.1323, 0.7673, 0.9743], ["O", 0.7546, 0.2826, 0.376], ["Al", 0.2145, 0.8382, 0.4775], ["O", 0.7357, 0.6108, 0.9335], ["O", 0.8733, 0.4031, 0.1758], ["Al", 0.588, 0.603, 0.3829], ["O", 0.1769, 0.3878, 0.7424], ["O", 0.5945, 0.8895, 0.4906], ["O", 0.6741, 0.9285, 0.7297], ["O", 0.6732, 0.3904, 0.9673], ["Al", 0.4613, 0.6601, 0.2005], ["Al", 0.8425, 0.9164, 0.7365], ["O", 0.5757, 0.528, 0.5239], ["O", 0.9599, 0.5824, 0.3329], ["O", 0.9649, 0.2922, 0.6633], ["Al", 0.2826, 0.9562, 0.7325], ["Al", 0.112, 0.3397, 0.6121], ["O", 0.5165, 0.0885, 0.2901], ["O", 0.1604, 0.0517, 0.3686], ["Al", 0.6905, 0.7081, 0.0507], ["O", 0.0691, 0.5836, 0.1144], ["Al", 0.6523, 0.7897, 0.7912], ["Ga", 0.2519, 0.2856, 0.1076], ["O", 0.3935, 0.3252, 0.7028], ["O", 0.2554, 0.7876, 0.7425], ["Al", 0.0049, 0.9822, 0.3805], ["O", 0.1916, 0.5543, 0.3235], ["Al", 0.5954, 0.5153, 0.9357], ["O", 0.7202, 0.8508, 0.1213], ["Al", 0.3195, 0.5934, 0.5418], ["O", 0.2312, 0.9609, 0.5836], ["Al", 0.855, 0.6226, 0.8223], ["Al", 0.6393, 0.234, 0.9844], ["O", 0.0069, 0.3952, 0.9746], ["O", 0.5034, 0.2266, 0.9197], ["O", 0.6883, 0.0903, 0.523], ["O", 0.048, 0.1629, 0.8656], ["O", 0.799, 0.7505, 0.7628], ["O", 0.7236, 0.6917, 0.4266], ["O", 0.536, 0.1294, 0.6893], ["Al", 0.8492, 0.8143, 0.1935], ["Al", 0.0791, 0.5779, 0.4484], ["O", 0.0457, 0.4485, 0.5319], ["O", 0.1926, 0.6793, 0.5153], ["O", 0.4405, 0.5619, 0.32], ["Al", 0.4007, 0.1795, 0.3189], ["Al", 0.1025, 0.8772, 0.0864], ["O", 0.0616, 0.8656, 0.4629], ["O", 0.2217, 0.5275, 0.9145], ["O", 0.0042, 0.6506, 0.8487], ["Al", 0.4728, 0.8238, 0.4189], ["Ga", 0.1037, 0.3163, 0.8731], ["O", 0.0008, 0.8467, 0.7193], ["Al", 0.3256, 0.4561, 0.3191], ["Al", 0.7855, 0.1339, 0.4039], ["Al", 0.8932, 0.049, 0.1476], ["O", 0.6208, 0.8142, 0.942], ["O", 0.6517, 0.2625, 0.1511], ["O", 0.3741, 0.5609, 0.6871], ["O", 0.3007, 0.4447, 0.4975], ["Ga", 0.74, 0.3689, 0.8073], ["O", 0.1246, 0.8018, 0.218], ["O", 0.8986, 0.1648, 0.0495], ["Al", 0.1079, 0.8072, 0.8209], ["Al", 0.2251, 0.0892, 0.5014], ["O", 0.6425, 0.072, 0.0424], ["Al", 0.1736, 0.6596, 0.2079], ["Al", 0.3225, 0.4484, 0.7903], ["O", 0.5472, 0.6986, 0.7323], ["O", 0.7429, 0.3145, 0.6409], ["O", 0.9998, 0.0598, 0.2477], ["Al", 0.0947, 0.61, 0.9595], ["O", 0.2354, 0.2525, 0.9509], ["O", 0.6693, 0.4786, 0.3197], ["O", 0.9435, 0.9034, 0.1012], ["O", 0.4371, 0.4897, 0.9121], ["O", 0.2965, 0.1686, 0.2066], ["O", 0.3534, 0.1703, 0.4784], ["O", 0.6179, 0.4815, 0.7737], ["O", 0.9575, 0.6569, 0.538], ["Al", 0.5388, 0.5536, 0.674], ["Al", 0.4312, 0.1976, 0.7927], ["Al", 0.968, 0.3007, 0.0914], ["O", 0.4074, 0.3299, 0.3445], ["Al", 0.6327, 0.1141, 0.1939], ["O", 0.7694, 0.0755, 0.2545], ["O", 0.3114, 0.4257, 0.1539], ["O", 0.1573, 0.9543, 0.8429], ["O", 0.8575, 0.4823, 0.7547], ["O", 0.3219, 0.6611, 0.1336], ["O", 0.1618, 0.0253, 0.0692], ["O", 0.438, 0.9196, 0.6844], ["Al", 0.7314, 0.3585, 0.2391], ["Al", 0.8882, 0.1202, 0.875], ["O", 0.807, 0.4759, 0.5052], ["O", 0.3108, 0.0964, 0.8021], ["Al", 0.1823, 0.0907, 0.9142], ["Al", 0.971, 0.1471, 0.6091], ["Al", 0.9272, 0.5517, 0.1847], ["Al", 0.6352, 0.2125, 0.6038], ["Al", 0.7449, 0.8449, 0.4552], ["Al", 0.8867, 0.4125, 0.6147], ["O", 0.0949, 0.2561, 0.1671], ["O", 0.827, 0.9716, 0.9016]]}, "run_times": ["r²SCAN and HSE06 on the channel's crystal in our DFT code (8 atoms): 8 s on 16 vCPUs (Intel Xeon).", "melt and quench of the insulator on the channel with PET-MAD, 10 runs (295 atoms): 742 to 1,776 s each on 16 vCPUs (AMD EPYC, Intel Xeon).", "r²SCAN relaxation of the stack in our DFT code, 10 runs (391 atoms): 136 to 363 s each on 16 vCPUs (AMD EPYC, Intel Xeon).", "melt, quench and vibrations of the glass with PET-MAD, on its energy's gradient, 6 runs (125 atoms): 6,760 to 6,919 s each on 4 vCPUs (AMD EPYC).", "r²SCAN relaxation of the glass in our DFT code, 6 runs (125 atoms): 109 to 301 s each on 16 vCPUs (AMD EPYC).", "levels of the glass in our DFT code, once with HSE06 and twice with dielectric-dependent PBE0, 6 runs (125 atoms): 171 to 451 s each on 16 vCPUs (AMD EPYC, Intel Xeon)."]}